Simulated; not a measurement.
{"material": "amorphous Ge₃₅Sb₂₁S₃₁Te₁₃", "nominal_atomic_percent": {"Ge": 35.0, "S": 31.0, "Sb": 21.0, "Te": 13.0}, "how_its_cells_were_made": "A learned potential (a NEP) cooled 6 melts of about 100 atoms (starting temperature 1200 K) at 0.7 K/ps, under 0.3 GPa, and another, PET-MAD, annealed them. VASP, in r²SCAN+rVV10 without spin, then relaxed each glass's atoms and volume at 0 K. The melts were cooled under a load, which was chosen to bring six trial glasses near their measured densities. So fast a quench leaves more disorder than a real glass has, and the composition may really crystallise or unmix.", "cells": 6, "density": {"method": "The volume that VASP's r²SCAN+rVV10 gave after the learned potential's quench.", "known_error": "It was about 4% under the measured density in 32 chalcogenide glasses and films.", "g_per_cm3": 4.68}, "thermal_conductivity": {"method": "Calculated by the harmonic theory of Allen and Feldman, in r²SCAN+rVV10 without spin, by our plane-wave PAW DFT code. That relaxed each cell's atoms again at its volume, to 0.003 eV/Å, and found its force constants by perturbation theory, at 300 eV and Γ. They were interpolated to 4×4×4 wavevectors. The long-ranged forces of the Born charges are left out in every cell, and the levels there are smeared by 0.05 eV. A mode's diffusivity sums its couplings to the others by the heat flux, and we gave that sum's delta function a Gaussian's standard deviation of 0.43 to 0.47 meV, which is four spacings of the lower half of the modes. The modes have Bose–Einstein statistics, and the structure is frozen at every temperature. Anharmonicity, the long free paths of sound waves, any electrons' heat and a film's interfaces are left out.", "known_error": "It usually reads low, and it failed its check on changes. For about 35 chalcogenide glasses and films at room temperature, it gave a median of about 0.75 of the measured value, and 0.6 to 1.15 for eight in ten. Most bulk selenides read about 0.7, as did Ge₂Sb₂Te₅, the best-measured film, while one laboratory's films and two Te-rich glasses mostly read high. It followed the changes among bulk Ge–Ga–Se glasses, but among like tellurides it did worse than assuming none. Other temperatures are unchecked, and many such glasses soften or crystallise below 600 K.", "numerical_tests": "In tests on about ten chalcogenide cells, another k-point moved the value at 300 K by up to 4%, and the recommended 500 eV by about 1% at most. Leaving out the Born charges' forces lowered it by 2 to 6%. VASP's force constants, with our own sum, gave 7% more in one cell. Twice the atoms moved GeSe₂'s by −1 ± 3%.", "cautions": ["Some of these results are doubtful; see the notes after them."], "at_300_k_w_per_m_k": 0.177, "its_standard_error_over_the_cells": 0.003, "by_cell_at_300_k_w_per_m_k": {"1": 0.188, "2": 0.184, "3": 0.17, "4": 0.172, "5": 0.174, "6": 0.178}, "thermal_diffusivity_at_300_k_mm2_per_s": 0.126, "by_temperature_w_per_m_k": {"100 K": 0.159, "150 K": 0.169, "200 K": 0.174, "250 K": 0.176, "300 K": 0.177, "400 K": 0.179, "500 K": 0.179, "600 K": 0.18}, "notes_on_the_results": {"cautions": ["In cell 4, some interpolated modes away from Γ are imaginary, and are left out.", "Cell 3: Its response to a field was very uneven, or off by over 10% by the program's estimate, so it was run again without the field.", "Cell 5: Its response to a field was very uneven, or off by over 10% by the program's estimate, so it was run again without the field."]}}, "minimum_thermal_conductivity": {"method": "Cahill and Pohl's formula, for comparison, with the speeds of sound from Voigt's averages of VASP's r²SCAN+rVV10 elastic constants. For those a learned potential proposed how the ions follow a strain.", "known_error": "It reads high. For about 35 chalcogenides, the value at 300 K was a median 1.3 times the measured one, and 1.1 to 2.1 for eight in ten. Such cells' Young's moduli average about 14% under the measured ones, so the speeds are probably a little low.", "longitudinal_and_transverse_speeds_km_per_s": [2.9, 1.64], "at_300_k_w_per_m_k": 0.37, "at_high_temperature_w_per_m_k": 0.38}, "thermodynamics": {"method": "Our harmonic sums over the same r²SCAN+rVV10 modes of our DFT code, at constant volume.", "known_error": "They weren't checked against measurements. They leave out anharmonicity, expansion, the glass transition and the configurational entropy.", "heat_capacity_j_per_g_k": {"100 K": 0.213, "150 K": 0.258, "200 K": 0.281, "250 K": 0.294, "300 K": 0.302, "400 K": 0.31, "500 K": 0.314, "600 K": 0.316}, "vibrational_entropy_at_300_k_j_per_k_and_mole_of_atoms": 38.6, "zero_point_energy_mev_per_atom": 29.5}, "vibrations": {"method": "Our sums over the same harmonic r²SCAN+rVV10 modes and Allen–Feldman diffusivities of our DFT code, with the cells pooled. A participation ratio is 1 where all atoms share a mode's energy equally.", "known_error": "They weren't checked against measurements. In four cells of various glasses, VASP's wavenumbers agreed within about 5 cm⁻¹ (root mean square). So small a cell describes the lowest band poorly, and overstates a localised mode's participation ratio.", "columns": ["per cent of the modes", "their mean diffusivity in mm²/s", "per cent of the conductivity at 300 K", "their mean participation ratio at Γ"], "by_wavenumber_per_cm": {"0 to 50": [12.4, 0.358, 37.7, 0.37], "50 to 100": [24.6, 0.191, 39.5, 0.42], "100 to 150": [18.7, 0.09, 13.8, 0.31], "150 to 200": [14.2, 0.043, 4.9, 0.2], "200 to 250": [9.0, 0.024, 1.7, 0.09], "250 to 300": [6.6, 0.02, 1.0, 0.08], "300 to 350": [8.2, 0.017, 1.0, 0.06], "350 to 400": [5.8, 0.011, 0.4, 0.06], "400 to 450": [0.4, 0.005, 0.0, 0.05]}}, "run_times": ["r²SCAN+rVV10 relaxation, perturbation theory and Allen–Feldman sums in our DFT code, 6 runs (97 to 103 atoms): 695 to 891 s each on 16 vCPUs (AMD EPYC).", "r²SCAN+rVV10 relaxation, perturbation theory with a field and Allen–Feldman sums in our DFT code, 2 runs (97 atoms): 725 to 865 s each on 16 vCPUs (AMD EPYC)."]}